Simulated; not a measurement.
{"formula": "Tl2Hg3S4", "space_group": "C2/c", "property": "the band gap in LAK, TASK, mTASK or HLE17, semilocal stand-ins for a hybrid", "method": {"name": "a meta-GGA made for gaps, starting from the crystal as relaxed in r²SCAN+rVV10", "program": "VASP 6.6.1", "settings": {"functional": "TASK"}, "run_in": "TASK", "in_general": "Each meta-GGA is self-consistent on the ground state's structure and magnetic order, without spin–orbit coupling. Against measured gaps, our mean signed errors for s–p semiconductors and for insulators over 4.5 eV were: TASK +0.1 and −0.5 eV, mTASK +0.4 and +0.5, LAK −0.2 and −2.4, HLE17 −0.3 and −1.7, and r²SCAN −0.6 and −2.5. All were low for oxides with empty d shells, and TASK averaged −0.7 in oxides and fluorides. VASP gives the levels, and our own scripts find the band edges. Any check in GPAW calls Libxc through a wrapper of our own for LAK and HLE17, and makes some of its PAW files afresh.", "caveats": ["With Tl, Pb or Bi, TASK's gaps lay 0.9 eV over the measured ones on average in our 15 tests, partly for want of spin–orbit coupling."]}, "notes": ["With Tl, Pb or Bi, TASK's gaps lay 0.9 eV over the measured ones on average in our 15 tests, partly for want of spin–orbit coupling."], "values": {"band_gap_in_TASK_in_eV": 2.36, "excess_of_the_least_direct_gap_over_the_band_gap_in_TASK_in_eV": 0.22}, "structure": {"cell": {"a": 11.538, "b": 6.734, "c": 12.999, "beta": 114.91}, "sites": [["Tl", "8f", 0.1744, 0.0786, 0.0499], ["Hg", "4e", 0, 0.125, 0.25], ["Hg", "8f", 0.059, 0.3869, 0.6527], ["S", "8f", 0.0888, 0.3516, 0.4265], ["S", "8f", 0.1804, 0.1117, 0.7556]], "relaxed_in": "r²SCAN+rVV10", "starting_structure": "a measured one from the Crystallography Open Database"}, "notes_on_the_results": {"notes": ["Band gap in TASK, by VASP, on the structure that r²SCAN+rVV10 gave: 2.36 eV, indirect, from a point near k = (0.72, 0.4, −0.26) to Γ. The least direct gap is 2.58 eV, at Γ. Here k is in the reciprocal axes of the conventional cell.", "Band gap in r²SCAN+rVV10 itself, by our DFT code in the ground state: 1.77 eV, indirect, from a point near k = (0.73, 0.4, −0.24) to Γ."]}, "run_times": {"this_calculation": ["VASP, TASK ground state and band-edge search (18 atoms, 24 k-points): 14 min on 16 vCPUs (AMD EPYC)."]}}